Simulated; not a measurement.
{"formula": "CdBe2Se3", "space_group": "Fdd2", "property": "band gap", "method": {"name": "HSE06, without phonons or spin–orbit coupling, but for the values that name the coupling", "program": "dft", "known_error": "In our tests on 150 semiconductors to which it gave 1 to 4 eV, HSE06 missed the measured gap by 0.3 eV on average, and was up to about 1 eV too narrow in ionic ones."}, "notes": ["In our tests on 16 gaps under 4 eV, HSE06 with the coupling was 0.2 eV narrower than measured on average, and it can be 1 eV narrower in an ionic crystal."], "structure": {"cell": {"a": 7.817, "b": 23.376, "c": 10.769}, "sites": [["Cd", "16b", 0.0056, 0.172, 0], ["Be", "8a", 0, 0, 0.0007], ["Be", "8a", 0, 0, 0.4989], ["Be", "16b", 0.0016, 0.1649, 0.4972], ["Se", "16b", 0.0033, 0.2635, 0.1389], ["Se", "16b", 0.0268, 0.4243, 0.6218], ["Se", "16b", 0.0283, 0.082, 0.6102]], "relaxed_in": "r²SCAN", "starting_structure": "a calculated one from the Alexandria database"}, "values": {"band_gap_eV": 3.34, "gap_type": "direct", "valence_top_at": "Γ", "conduction_bottom_at": "Γ", "least_direct_gap_eV": 3.34, "band_gap_with_spin_orbit_eV": 3.24}, "ground_state": {"method": "r²SCAN", "program": "dft", "energy_above_hull_meV_per_atom": 52, "band_gap_eV": 2.91, "magnetic_order": "none"}, "notes_on_the_results": {"notes": ["The gap with spin–orbit coupling is HSE06's, less the 0.10 eV that the coupling takes from the gap in r²SCAN on this structure."]}, "run_times": {"this_property": ["HSE06 single point with band energies (24 atoms, 25 k-points, bands at 4 k-points): 94 s on 16 vCPUs (AMD EPYC).", "r²SCAN+SOC single point with band energies (24 atoms, 25 k-points, with a search for the band edges over many further k-points): 2.2 min on 16 vCPUs (AMD EPYC).", "Together these used 61 vCPU-minutes.", "Of these, the runs added for a study of the band edges with spin–orbit coupling (methods run: r²SCAN+SOC) used 36 vCPU-minutes.", "A calculation may also rest on runs that weren't added for it."]}}